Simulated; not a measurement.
{"formula": "KPt2S3", "space_group": "R-3m", "property": "point defect", "of": {"defect": "P on S's site"}, "method": {"name": "r²SCAN supercell at one k-point, searched from several starting structures in PBEsol, corrected for its size, and set against HSE06's band edges", "program": "VASP 6.6.1, with our DFT code for the band edges and the permittivity, and pydefect 0.10.1 for the correction", "known_error": "Twenty-four acceptors' levels were 0.26 eV from measured ones on average, and mostly too deep; formation energies were 0.5 eV off for Schottky and Frenkel pairs, nearly all in halides, and a like calculation of neutral oxygen vacancies was 0.8 eV off."}, "notes": ["Charges from +1 to −1 were calculated, in a supercell of 48 atoms whose images lie 10.4 Å apart. There, at one mean-value k-point, away from Γ, VASP relaxed eight defect structures with PBEsol, and then, with r²SCAN, the best at each charge that the defect held. A relaxation stops, often at its first step in the second functional, once it is predicted to gain under 4 meV more in the first or 8 meV in the second, and that gain is counted. One that runs out of steps may have up to 50 meV left. The size correction (after Kumagai and Oba) uses a static permittivity of 5.4 to 13.2 by axis.", "Only the nearest neighbours are listed, so longer bonds may be left out.", "The remaining notes are on the crystal's structure and ground state.", "The gap in r²SCAN is typically 20 to 30% too narrow, by our tests."], "values": {"host_band_gap_eV": 2.12, "stable_charges": [1, 0, -1], "transition_levels": [{"charges": "+1/0", "above_valence_band_eV": 0.7, "below_conduction_band_eV": 1.42}, {"charges": "0/-1", "above_valence_band_eV": 1.27, "below_conduction_band_eV": 0.84}], "formation_energy_with_fermi_level_at_valence_band_top_eV": {"+1": 0.54, "0": 1.24, "-1": 2.51}, "formation_energy_with_fermi_level_in_mid_gap_eV": 1.24, "growth_for_these_energies": {"favours_the_defect": "most", "chemical_potentials_from_elements_at_0_K_eV": {"P": -1.07, "S": -0.85}, "in_equilibrium_with": ["solid K₂Pt₅S₆ (structure by analogy)", "solid K₂PtS₂ from the Materials Project", "solid PtP₂ from the Materials Project"]}, "unpaired_electrons": {"+1": 0, "0": 1, "-1": 0}, "capture_of_a_carrier": {"charge_before": -1, "captures": "hole", "zero_phonon_line_eV": 1.27, "relaxation_energy_eV": 0.35, "mean_phonon_energy_meV": 30, "huang_rhys_factor": 11.6, "classical_barrier_to_nonradiative_capture_eV": 0.62, "emission_peak_if_radiative_eV": 0.93, "emission_width_at_300_K_eV": 0.33}}, "structure": {"cell": {"a": 7.087, "c": 19.208}, "sites": [["K", "6c", 0, 0, 0.194], ["Pt", "3a", 0, 0, 0], ["Pt", "9e", 0.5, 0, 0], ["S", "18h", 0.1704, 0.8296, 0.0613]], "relaxed_in": "r²SCAN", "starting_structure": "a measured one from the Crystallography Open Database"}, "ground_state": {"method": "r²SCAN", "program": "our DFT code", "energy_above_hull_meV_per_atom": 0, "magnetic_order": "none"}, "notes_on_the_results": {"notes": ["Aligned by the mean electrostatic potential, HSE06's valence-band top lies 0.47 eV below r²SCAN's, and its conduction-band bottom 0.25 eV above r²SCAN's, whose gap is 1.40 eV with the supercell's settings. These values leave out spin–orbit coupling, which narrows the ground state's gap by 0.10 eV. Unless it is said below, a deep level stays put while those edges move, so its depth changes by that edge's shift.", "At a charge of −1, it has 3 Pt at 2.33 to 2.41 Å, where S had 3 Pt at 2.34 to 2.40 Å. At a charge of 0, with one unpaired electron and 56% of the atoms' spin on one P and two Pt, it has 3 Pt at 2.27 to 2.35 Å, where S had 3 Pt at 2.34 to 2.40 Å. At a charge of +1, it has 3 Pt at 2.20 to 2.28 Å, where S had 3 Pt at 2.34 to 2.40 Å, and lies 0.4 Å off the site.", "At a charge of −1 the defect can capture a hole from the valence-band top, which frees 1.27 eV. The atoms then move, by 2.5 amu^½ Å in mass-weighted distance, and give 0.35 eV to phonons, so the emission peaks at 0.93 eV. Of that relaxation, 0.07 eV is the correction for the cell's size, mostly for the ions' polarisation beyond it. The motion and its forces are only those within the cell. By the forces that set off that motion, the phonons' mean energy is 30 meV, and so the Huang–Rhys factor is 12. That makes the band 0.24 eV wide at half its height in the cold, and 0.33 eV at 300 K. The two states' parabolas cross 0.62 eV up, which is the classical barrier to capture without light. Any error in HSE06's gap passes into these energies. Stiff modes rule the phonons' mean energy, so the Huang–Rhys factor is a lower bound. In our tests in GaN, this method's emission peaks were 0.15 to 0.9 eV too low."]}, "run_times": {"this_property": ["Our DFT code, r²SCAN single point (12 atoms, 50 k-points): 4 s on 4 vCPUs (Intel Xeon 6975P-C).", "Our DFT code, HSE06 single point (12 atoms, 4×4×4 k-mesh): 22 s on 16 vCPUs (AMD EPYC).", "Our DFT code, r²SCAN single point with band energies (12 atoms, 4×4×4 k-mesh, bands at 4 k-points): 9 s on 4 vCPUs (Intel Xeon).", "Our DFT code, r²SCAN DFPT Γ-point phonons, permittivity and Born charges with their ground state (12 atoms, 108 k-points, further k-points of its own for the field's response): 56 s on 16 vCPUs (AMD EPYC).", "pydefect, finite-size charge corrections, 8 runs: 2 to 3 s each on 4 vCPUs (AMD EPYC), summing to 17 s.", "Its runs, timed or not, include those on the perfect crystal, and any on an element, but not those behind its hull of competing phases."]}}